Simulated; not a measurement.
{"formula": "Nb2Ru2SbAs", "space_group": "Pm", "property": "Mössbauer parameters", "of": {"nucleus": "121Sb"}, "method": {"name": "r²SCAN", "program": "dft", "known_error": "In our tests its isomer shifts missed 16 measured ones by 0.5 mm/s on average, and its quadrupole couplings missed 83 measured ones of various elements, three of them Sb's, by 10% in the median."}, "notes": ["The parameters are for atoms at rest. Velocities are for the γ ray of 37.13 keV. The coupling is eQVzz, for the ground level's tabulated quadrupole moment Q of −543 mb (Stone, IAEA, INDC(NDS)-0833, 2021). A site's number counts its element's sites in the structure's order.", "The isomer shift is against InSb, from the density at the nucleus by a straight line that is fitted to the measured shifts of 16 sites. In our tests that line put InSb itself at +0.47 mm/s, and not at zero. How well it ranks similar crystals hasn't been tested.", "Spin–orbit coupling is left out, which can move the gradients at and beside Sb. In our tests it moved some heavy elements' by next to nothing, and Bi's in Bi₂Se₃ by over half.", "Where the asymmetry is near 1, the signs and Vzz's axis say little."], "caution": "The crystal's structure or ground state is in some doubt; see the notes after the results.", "values": {"sites": {"Sb1": {"isomer_shift_mm_per_s": 2.87, "quadrupole_coupling_mm_per_s": 0.43, "Vzz_1e21_V_per_m2": -0.98, "asymmetry": 0.09, "Vzz_axis": "at 24° to its shortest bond (to Ru)"}, "Sb2": {"isomer_shift_mm_per_s": 2.88, "quadrupole_coupling_mm_per_s": -0.86, "Vzz_1e21_V_per_m2": 1.97, "asymmetry": 0.94, "Vzz_axis": "at 77° to its shortest bond (to Ru)"}, "Sb3": {"isomer_shift_mm_per_s": 2.85, "quadrupole_coupling_mm_per_s": -0.83, "Vzz_1e21_V_per_m2": 1.89, "asymmetry": 0.25, "Vzz_axis": "at 87° to its shortest bond (to Ru)"}, "Sb4": {"isomer_shift_mm_per_s": 2.83, "quadrupole_coupling_mm_per_s": -1.07, "Vzz_1e21_V_per_m2": 2.45, "asymmetry": 0.68, "Vzz_axis": "towards a neighbouring Ru"}}, "mean_isomer_shift_mm_per_s": 2.86}, "structure": {"cell": {"a": 10.482, "b": 4.277, "c": 10.493, "beta": 109.49}, "sites": [["Nb", "1a", 0, 0, 0], ["Nb", "1a", 0.2433, 0, 0.7522], ["Nb", "1a", 0.4949, 0, 0.4888], ["Nb", "1a", 0.7491, 0, 0.2467], ["Nb", "1b", 0.1216, 0.5, 0.3649], ["Nb", "1b", 0.369, 0.5, 0.1232], ["Nb", "1b", 0.6265, 0.5, 0.8766], ["Nb", "1b", 0.87, 0.5, 0.6216], ["Ru", "1a", 0.2432, 0, 0.9994], ["Ru", "1a", 0.4974, 0, 0.7479], ["Ru", "1a", 0.741, 0, 0.4911], ["Ru", "1a", 0.9996, 0, 0.2431], ["Ru", "1b", 0.1196, 0.5, 0.6282], ["Ru", "1b", 0.3698, 0.5, 0.3642], ["Ru", "1b", 0.6282, 0.5, 0.1275], ["Ru", "1b", 0.8774, 0.5, 0.8774], ["Sb", "1a", 0.4969, 0, 0.9992], ["Sb", "1a", 0.7475, 0, 0.7467], ["Sb", "1a", 0.997, 0, 0.4957], ["Sb", "1b", 0.3703, 0.5, 0.6204], ["As", "1a", 0.2467, 0, 0.2459], ["As", "1b", 0.1215, 0.5, 0.8746], ["As", "1b", 0.6215, 0.5, 0.3699], ["As", "1b", 0.8737, 0.5, 0.1225]], "relaxed_in": "r²SCAN", "starting_structure": "a calculated one from the Open Quantum Materials Database"}, "ground_state": {"method": "r²SCAN", "program": "dft", "energy_above_hull_meV_per_atom": 18, "magnetic_order": "none"}, "notes_on_the_results": {"notes": ["By Löwdin's projections, Sb2's valence shell holds 1.43 s and 3.51 p electrons, of which the p orbital along the axis of Vzz holds 1.17 electrons, and the two across it 1.17 each on average; Sb3's valence shell holds 1.44 s and 3.52 p electrons, of which the p orbital along the axis of Vzz holds 1.17 electrons, and the two across it 1.17 each on average; Sb4's valence shell holds 1.44 s and 3.52 p electrons, of which the p orbital along the axis of Vzz holds 1.17 electrons, and the two across it 1.18 each on average. These counts move charge from anions to cations, so they compare only between sites with like neighbours, and to about 0.03 electron. In our tests an imbalance of under 0.2 electron followed the gradient poorly. In a few test crystals an s electron was worth about −19 mm/s of shift, and a p electron +1.", "The remaining notes are on the crystal's structure and ground state.", "In r²SCAN, a gap as narrow as this crystal's is often half the real one, or less."]}, "run_times": {"this_property": ["r²SCAN single point with electric field gradients (24 atoms, 84 k-points): 35 s on 16 vCPUs (AMD EPYC).", "r²SCAN single point (24 atoms, 84 k-points): 51 s on 16 vCPUs (AMD EPYC).", "Together these used 23 vCPU-minutes."]}}